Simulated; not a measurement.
{"formula": "InAsS3", "space_group": "Pnma", "property": "point defect", "of": {"defect": "Se on As's site"}, "method": {"name": "r²SCAN+rVV10 supercell at one k-point, searched from several starting structures in PBEsol, corrected for its size, and set against HSE06's band edges", "program": "VASP 6.6.1, with our DFT code for the band edges and the permittivity, and pydefect 0.10.1 for the correction"}, "notes": ["Charges from +1 to −1 were calculated, in a supercell of 60 atoms whose images lie 9.5 Å apart. There, at one mean-value k-point, away from Γ, VASP relaxed twelve defect structures with PBEsol, and then, with r²SCAN+rVV10, the best at each charge that the defect held. A relaxation stops, often at its first step in the second functional, once it is predicted to gain under 4 meV more in the first or 8 meV in the second, and that gain is counted. One that runs out of steps may have up to 50 meV left. The size correction (after Kumagai and Oba) uses a static permittivity of 12 to 30 by axis.", "Only the nearest neighbours are listed, so longer bonds may be left out.", "The remaining notes are on the crystal's structure and ground state.", "The gap in r²SCAN+rVV10 is typically 20 to 30% too narrow, by our tests."], "caution": "Some of these results are doubtful; see the notes after them.", "values": {"host_band_gap_eV": 1.66, "stable_charges": [1, 0, -1], "transition_levels": [{"charges": "+1/0", "above_valence_band_eV": 0.74, "below_conduction_band_eV": 0.92}, {"charges": "0/-1", "above_valence_band_eV": 1.0, "below_conduction_band_eV": 0.66}], "formation_energy_with_fermi_level_at_valence_band_top_eV": {"+1": 0.05, "0": 0.79, "-1": 1.78}, "formation_energy_with_fermi_level_in_mid_gap_eV": 0.79, "growth_for_these_energies": {"favours_the_defect": "most", "chemical_potentials_from_elements_at_0_K_eV": {"Se": 0.0, "As": -0.43}, "in_equilibrium_with": ["the phases into which the crystal would decompose, in its place", "elemental S", "elemental Se", "solid As₂S₃ from the Materials Project"]}, "unpaired_electrons": {"+1": 0, "0": 1, "-1": 0}, "capture_of_a_carrier": {"charge_before": 1, "captures": "electron", "zero_phonon_line_eV": 0.92, "relaxation_energy_eV": 0.92, "mean_phonon_energy_meV": 14, "huang_rhys_factor": 63.5, "classical_barrier_to_nonradiative_capture_eV": 0.0, "emission_peak_if_radiative_eV": null, "emission_width_at_300_K_eV": null}}, "structure": {"cell": {"a": 9.501, "b": 3.68, "c": 13.216}, "sites": [["In", "4c", 0.1467, 0.25, 0.0414], ["As", "4c", 0.0479, 0.25, 0.634], ["S", "4c", 0.0011, 0.25, 0.8794], ["S", "4c", 0.1583, 0.25, 0.4807], ["S", "4c", 0.3162, 0.25, 0.2001]], "relaxed_in": "r²SCAN+rVV10", "starting_structure": "a guess, made by putting other elements into another crystal's structure, and relaxing or resizing it with learned potentials"}, "ground_state": {"method": "r²SCAN+rVV10", "program": "our DFT code", "energy_above_hull_meV_per_atom": 43, "magnetic_order": "none"}, "notes_on_the_results": {"notes": ["Aligned by the mean electrostatic potential, HSE06's valence-band top lies 0.32 eV below r²SCAN+rVV10's, and its conduction-band bottom 0.24 eV above r²SCAN+rVV10's, whose gap is 1.10 eV with the supercell's settings. Unless it is said below, a deep level stays put while those edges move, so its depth changes by that edge's shift.", "At a charge of +1, it has 3 S at 2.23 to 2.30 Å, where As had 3 S at 2.28 to 2.41 Å. At a charge of 0, with one unpaired electron and 68% of the atoms' spin on one Se and one S, it has 2 S at 2.23 Å, where As had 3 S at 2.28 to 2.41 Å (of which 1 S is now 2.88 Å away), and lies 0.4 Å off the site. At a charge of −1, it has 3 S at 2.30 to 2.46 Å, where As had 3 S at 2.28 to 2.41 Å, and lies 0.9 Å off the site.", "These energies put the crystal 43 meV per atom above its competing phases of other formulas, so it is taken as level with them, which narrows the chemical potentials' range or fixes them.", "At a charge of +1 the defect can capture an electron from the conduction-band bottom, which frees 0.92 eV. The atoms then move, by 7.5 amu^½ Å in mass-weighted distance, and give 0.92 eV to phonons, so the emission peaks at 0.01 eV. Of that relaxation, 0.10 eV is the correction for the cell's size, mostly for the ions' polarisation beyond it. The motion and its forces are only those within the cell. By the forces that set off that motion, the phonons' mean energy is 14 meV, and so the Huang–Rhys factor is 63. That makes the band 0.27 eV wide at half its height in the cold, and 0.52 eV at 300 K. The two states' parabolas cross 0.00 eV up, which is the classical barrier to capture without light. Any error in HSE06's gap passes into these energies. Stiff modes rule the phonons' mean energy, so the Huang–Rhys factor is a lower bound. By these energies so much of what the capture frees goes to phonons that it would hardly give light, so its peak and width are only for information. In our tests in GaN, this method's emission peaks were 0.15 to 0.9 eV too low.", "The remaining notes are on the crystal's structure and ground state.", "An estimate puts this formula's other structure higher. It rests on a stored DFT result in our DFT code's r²SCAN, shifted by a fit to the scale of our DFT code's r²SCAN+rVV10. Only the shift depends on a structure that a learned potential relaxed."], "on_the_method": {"known_error": "Twenty donors' levels were 0.15 eV from measured ones on average, but the seven deeper than 0.1 eV were 0.4 off and the worst 1.4; formation energies were 0.5 eV off for Schottky and Frenkel pairs, nearly all in halides, and a like calculation of neutral oxygen vacancies was 0.8 eV off."}}, "run_times": {"this_property": ["Our DFT code, r²SCAN single point, 2 runs (20 atoms): 17 s (20 k-points) and 25 s (84 k-points) on 4 vCPUs (AMD EPYC).", "Our DFT code, r²SCAN single point with band energies (20 atoms, 20 k-points, bands at 68 k-points): 10 s on 16 vCPUs (AMD EPYC).", "Our DFT code, r²SCAN single point with band energies, 3 runs (20 atoms, 20 k-points): from 14 s (bands at 7 k-points) to 28 s (bands at 18 k-points) on 4 vCPUs (AMD EPYC), summing to 58 s.", "Our DFT code, HSE06 single point with band energies (20 atoms, 32 k-points, bands at 3 k-points): 3.2 min on 32 vCPUs (Intel Xeon).", "Our DFT code, r²SCAN single point with band energies (20 atoms, 48 k-points, bands at 4 k-points): 23 s on 4 vCPUs (Intel Xeon).", "Our DFT code, r²SCAN DFPT Γ-point phonons, permittivity and Born charges with their ground state (20 atoms, 60 k-points, further k-points of its own for the field's response): 4.6 min on 16 vCPUs (Intel Xeon).", "pydefect, finite-size charge corrections, 12 runs: 2 to 3 s each on 4 vCPUs, summing to 25 s.", "Its runs, timed or not, include those on the perfect crystal, and any on an element, but not those behind its hull of competing phases."]}}